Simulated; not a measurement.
{"material": "amorphous Sn₅₀Ge₂₈W₁₇Al₅ oxide", "nominal_atomic_percent": {"Al": 1.59, "Ge": 8.9, "O": 68.2, "Sn": 15.9, "W": 5.41}, "how_its_cells_were_made": "The learned potential PET-MAD-S 1.6 cooled 6 melts of about 100 atoms (starting temperature 3400 to 3800 K) at 75 to 83 K/ps, with its pressure corrected to DFT's, to 45% of their starting temperature, and then to 300 K in a few ps. VASP, in r²SCAN+rVV10 without spin, then relaxed each glass's atoms and volume at 0 K. Springs kept the hot anions from pairing. So fast a quench leaves more disorder than a real glass has, and the composition may really crystallise or unmix.", "cells": 5, "density": {"method": "The volume that VASP's r²SCAN+rVV10 gave after the learned potential's quench.", "known_error": "It was 4% from the measured density (root mean square) in 45 oxide glasses and dense films.", "g_per_cm3": 5.74}, "thermal_conductivity": {"method": "Calculated by the harmonic theory of Allen and Feldman, in r²SCAN+rVV10 without spin, by our plane-wave PAW DFT code. That relaxed each cell's atoms again at its volume, to 0.003 eV/Å, and found its force constants by perturbation theory, at 500 eV and Γ. They were interpolated to 4×4×4 wavevectors, with the long-ranged forces of the Born charges. A mode's diffusivity sums its couplings to the others by the heat flux, and we gave that sum's delta function a Gaussian's standard deviation of 1.1 to 1.2 meV, which is four spacings of the lower half of the modes. The modes have Bose–Einstein statistics, and the structure is frozen at every temperature. Anharmonicity, the long free paths of sound waves, any electrons' heat and a film's interfaces are left out.", "known_error": "It usually reads low, and it failed its check on films. For about 55 bulk oxide glasses at room temperature, it gave a median 0.8 of the measured value, and 0.65 to 1.1 for eight in ten. About a quarter of those were measured as diffusivities, which we multiplied by our own heat capacities. For 19 oxide and nitride films the median was 0.8 too, but that range was 0.5 to 1.6, and it predicted the changes between one laboratory's films no better than assuming none. In–Zn and In–Ga–Zn oxides read 0.45 to 0.75, and no oxide of Hf or Zr could be checked. Other temperatures are nearly unchecked, and the cold values can be much lower still, as Si₃N₄'s was at 100 K.", "numerical_tests": "In tests on three to fourteen oxide cells each, other k-points, a higher cutoff or HSE06 moved the value at 300 K by under 2%. Twice the atoms moved Al₂O₃'s by 2%, and SiO₂'s by −1 ± 8%. VASP's force constants, with our own sum, agreed within 3% in two cells.", "at_300_k_w_per_m_k": 0.623, "its_standard_error_over_the_cells": 0.03, "by_cell_at_300_k_w_per_m_k": {"1": 0.691, "2": 0.561, "3": 0.545, "4": 0.657, "5": 0.662}, "thermal_diffusivity_at_300_k_mm2_per_s": 0.279, "by_temperature_w_per_m_k": {"100 K": 0.359, "150 K": 0.467, "200 K": 0.538, "250 K": 0.587, "300 K": 0.623, "400 K": 0.67, "500 K": 0.697, "600 K": 0.714}}, "minimum_thermal_conductivity": {"method": "Cahill and Pohl's formula, for comparison, with the speeds of sound from Voigt's averages of VASP's r²SCAN+rVV10 elastic constants. For those a learned potential proposed how the ions follow a strain.", "known_error": "For about 75 oxides and nitrides, the value at 300 K was a median 1.0 times the measured one, and 0.7 to 1.6 for eight in ten. Such cells' Young's moduli average about a fifth under the measured ones, so the speeds are probably a tenth low.", "longitudinal_and_transverse_speeds_km_per_s": [4.4, 2.43], "at_300_k_w_per_m_k": 0.83, "at_high_temperature_w_per_m_k": 0.91}, "thermodynamics": {"method": "Our harmonic sums over the same r²SCAN+rVV10 modes of our DFT code, at constant volume.", "known_error": "They weren't checked against measurements. They leave out anharmonicity, expansion, the glass transition and the configurational entropy.", "heat_capacity_j_per_g_k": {"100 K": 0.167, "150 K": 0.246, "200 K": 0.306, "250 K": 0.353, "300 K": 0.389, "400 K": 0.437, "500 K": 0.466, "600 K": 0.485}, "vibrational_entropy_at_300_k_j_per_k_and_mole_of_atoms": 19.6, "zero_point_energy_mev_per_atom": 73.9}, "vibrations": {"method": "Our sums over the same harmonic r²SCAN+rVV10 modes and Allen–Feldman diffusivities of our DFT code, with the cells pooled. A participation ratio is 1 where all atoms share a mode's energy equally.", "known_error": "They weren't checked against measurements. In four cells of various glasses, VASP's wavenumbers agreed within about 5 cm⁻¹ (root mean square). So small a cell describes the lowest band poorly, and overstates a localised mode's participation ratio.", "columns": ["per cent of the modes", "their mean diffusivity in mm²/s", "per cent of the conductivity at 300 K", "their mean participation ratio at Γ", "per cent of the infrared intensity at Γ, by the Born charges of every cell"], "by_wavenumber_per_cm": {"0 to 100": [9.8, 0.526, 25.1, 0.27, 0.8], "100 to 200": [18.3, 0.359, 31.2, 0.36, 5.4], "200 to 300": [16.8, 0.268, 19.9, 0.39, 10.1], "300 to 400": [12.9, 0.192, 9.8, 0.32, 10.7], "400 to 500": [10.4, 0.133, 4.7, 0.2, 10.4], "500 to 600": [9.0, 0.141, 3.6, 0.16, 15.5], "600 to 700": [5.4, 0.125, 1.6, 0.11, 11.4], "700 to 800": [6.6, 0.144, 1.7, 0.12, 15.8], "800 to 900": [6.5, 0.191, 1.8, 0.12, 14.1], "900 to 1000": [3.4, 0.118, 0.5, 0.07, 5.2], "1000 to 1100": [0.8, 0.009, 0.0, 0.03, 0.6]}}, "dielectric_response": {"method": "Perturbation theory in r²SCAN+rVV10 by our DFT code, on a shifted 2×2×2 mesh, with the ions' part from the harmonic modes at Γ. One soft mode can dominate that part in a cell, so these are medians over every cell.", "known_error": "These weren't themselves checked against measurements. In 356 oxide cells both constants were a median 2% above those of a method in VASP, whose static constant erred by about 25% against measured oxides. That one was 1.6 to 1.8 times too high for five of nine films with much La or Zr, and only 0.4 to 0.6 of the four highest measured constants, those of Nb₂O₅, SrTa₂O₆, LaLuO₃ and a bismuth borate.", "electronic_dielectric_constant": 3.77, "static_dielectric_constant": 11.7, "mean_born_charges_e": {"Al": 3.24, "Ge": 3.56, "O": -1.95, "Sn": 4.22, "W": 5.23}}, "notes_on_the_results": {"remarks": ["One melt gave no relaxation. The relaxation stalled."]}, "run_times": ["r²SCAN+rVV10 relaxation, perturbation theory with a field and Allen–Feldman sums in our DFT code, 5 runs (98 to 100 atoms): 448 to 735 s each on 16 vCPUs (AMD EPYC)."]}